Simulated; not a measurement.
{"material": "amorphous La₃₄Al₇Te₅₉ oxide", "family": "optical oxide films and glasses", "design": {"base": "Te", "second": "La", "second_percent": 34, "third": "Al", "third_percent": 7, "fourth": null, "fourth_percent": 0}, "nominal_atomic_percent": {"Al": 2.5, "La": 12.16, "O": 64.22, "Te": 21.11}, "method": "One cell of this glass, which learned potentials quenched from the melt and DFT then relaxed. One cell's values scatter about the glass's. Springs kept the hot anions from pairing. So fast a quench leaves more disorder than a real glass has, and the composition may really crystallise or unmix. VASP then calculated the cells in r²SCAN+rVV10 at one k-point, without spin. A cell counts as relaxed if no force is over 0.15 eV/Å. A learned potential proposes how the ions follow a strain or a field, and directions in which it slides are pinned. That can leave one cell's modulus a fifth too high. The moduli are Voigt's averages, an upper bound. Neighbours are counted within 1.32 times the cation's usual distance to its three nearest anions, and their means are over the cations. The mean bond length averages each kind of bond's median. The formation energy is from the elements' crystals and molecules, whose runs had their own cutoff and k-meshes, with no correction. The electrons' responses are plain r²SCAN's. The spectrum is of independent electrons on a finer mesh, with the empty bands raised by HSE06's shift. Tauc's line is fitted where α is 30,000 to 200,000 per cm, and no gap is given where it ends well below the cells' lowest transitions. The index is at 633 nm, from ε∞ in a finite field, with that spectrum's dispersion.", "check_against_measurements": {"summary": "Against measurements on dense films and bulk glasses of oxides and oxynitrides, this method's mean error, and its root-mean-square error in a change, were: density 1% low and 5% (45 cases); Young's modulus 18% low and 21% (29 cases); index 1% high and 3% (34 cases); dielectric constant κ 3% low and 37% (76 cases); Tauc gap 13% low and 23% (31 cases, and 1 with no value). Over amorphous materials of all sorts, they were 1% high and 2% for 50 bond lengths, and 1% high and 13% for 53 coordination numbers. No formation energy or thermal conductivity was compared.", "properties": {"density": {"bar": "met", "least_change_taken_as_resolved": "12%"}, "Young's modulus": {"bar": "missed, with an error in a change of 21% (23% among films), against a bar of 11% and 64% for predicting no change", "least_change_taken_as_resolved": "26%"}, "refractive index": {"bar": "missed, with an error in a change of 4.1% among films, against a bar of 3.5% and 19% for predicting no change", "least_change_taken_as_resolved": "7%"}, "dielectric constant κ": {"bar": "missed, with an error in a change of 37% (45% among films), against a bar of 15% and 90% for predicting no change", "least_change_taken_as_resolved": "57%"}, "Tauc gap": {"bar": "missed, with an error in a change of 23%, against a bar of 9% and 39% for predicting no change", "least_change_taken_as_resolved": "26%"}, "mean bond length": {"bar": "missed, with an error in a change of 2.7% among films, against a bar of 2% and 22% for predicting no change", "least_change_taken_as_resolved": "4%"}, "mean coordination number": {"bar": "missed, with an error in a change of 13% (15% among films), against a bar of 10% and 69% for predicting no change", "least_change_taken_as_resolved": "17%"}}}, "known_limit": "In the comparison with measurements, five of nine films with much La or Zr had a calculated κ of 1.6 to 1.8 times the measured one, though two of LaLuO₃ had a third too little. So a rise in κ that comes from adding either may not be real.", "atoms_in_the_cell": {"Al": 3, "La": 13, "O": 66, "Te": 21}, "density_g_per_cm3": 5.681, "youngs_modulus_gpa": 48.793, "mean_coordination": 4.946, "mean_bond_length_angstrom": 2.232, "formation_energy_ev_per_atom": -2.192, "bulk_modulus_gpa": 48.821, "shear_modulus_gpa": 18.296, "failures": [], "structure_from_the_learned_potential": {"cubic_cell_side_angstrom": 11.774, "positions_angstrom": {"Al": [[10.221, 6.772, 10.197], [7.321, 4.108, 6.452], [11.578, 4.152, 10.33]], "La": [[7.786, 7.736, 5.905], [2.84, 5.095, 11.588], [10.966, 10.313, 11.255], [2.454, 1.454, 4.78], [11.187, 6.817, 1.395], [8.025, 0.913, 4.524], [5.15, 3.348, 2.971], [1.514, 1.452, 11.608], [8.667, 4.822, 3.734], [2.09, 3.755, 7.899], [7.748, 9.322, 9.852], [2.934, 8.889, 5.009], [7.613, 4.879, 11.702]], "O": [[3.207, 7.378, 11.588], [9.456, 6.303, 11.732], [9.282, 0.438, 2.536], [7.336, 6.389, 9.814], [1.004, 10.985, 1.045], [1.627, 5.832, 1.871], [3.09, 10.109, 11.399], [8.794, 3.967, 7.695], [4.806, 9.969, 3.702], [8.693, 10.606, 0.208], [6.161, 2.653, 0.905], [3.089, 0.565, 9.755], [0.863, 3.208, 5.686], [10.899, 4.805, 2.736], [8.349, 9.818, 4.389], [0.641, 7.875, 3.634], [9.007, 3.316, 1.522], [3.102, 7.821, 7.328], [5.408, 8.413, 10.168], [9.996, 8.512, 10.201], [4.296, 1.074, 3.353], [9.977, 2.657, 4.66], [6.075, 5.376, 7.06], [8.054, 7.305, 3.393], [7.327, 2.961, 10.106], [2.794, 3.753, 3.582], [5.154, 7.609, 5.534], [8.681, 9.471, 7.395], [10.267, 7.34, 5.508], [6.713, 2.667, 7.375], [0.828, 6.065, 7.134], [10.482, 0.951, 0.217], [11.756, 5.914, 10.55], [7.279, 3.19, 4.809], [9.808, 3.708, 10.366], [0.111, 0.6, 5.092], [4.082, 2.706, 6.056], [4.36, 5.32, 1.706], [11.435, 4.059, 8.407], [8.358, 5.492, 5.854], [4.221, 3.17, 8.704], [0.813, 8.95, 6.209], [0.456, 0.027, 9.732], [10.056, 8.857, 2.174], [6.107, 0.357, 5.826], [0.054, 3.596, 0.397], [9.19, 0.387, 6.563], [1.955, 10.825, 3.76], [2.643, 5.823, 9.142], [5.133, 4.455, 10.914], [1.241, 1.387, 2.526], [3.093, 6.544, 4.234], [0.717, 8.454, 0.17], [6.876, 5.044, 2.277], [3.809, 10.721, 6.468], [9.95, 6.499, 8.431], [5.524, 5.174, 4.436], [5.843, 10.873, 10.953], [6.006, 10.746, 8.318], [6.468, 7.064, 0.611], [9.329, 11.221, 9.328], [6.7, 0.026, 2.586], [6.605, 8.014, 7.931], [3.46, 2.649, 0.34], [1.741, 1.283, 7.407], [1.4, 3.334, 10.126]], "Te": [[11.279, 8.774, 4.857], [0.438, 11.465, 2.811], [2.472, 8.751, 0.805], [8.241, 9.077, 2.651], [4.905, 11.32, 2.404], [10.827, 3.041, 1.929], [9.965, 10.808, 7.613], [4.538, 5.856, 5.847], [5.133, 2.565, 11.09], [1.682, 7.267, 8.398], [5.679, 10.427, 6.45], [8.649, 0.661, 0.785], [5.683, 6.587, 2.217], [4.531, 10.139, 9.897], [1.714, 5.319, 3.699], [1.901, 11.557, 8.52], [11.136, 2.058, 6.015], [10.607, 5.3, 7.179], [5.718, 6.722, 8.971], [5.007, 1.906, 7.524], [8.853, 2.641, 9.106]]}}, "structure_relaxed_by_dft": {"cubic_cell_side_angstrom": 11.801, "positions_angstrom": {"Al": [[10.205, 6.788, 10.228], [7.317, 4.132, 6.477], [11.576, 4.18, 10.36]], "La": [[7.814, 7.763, 5.928], [2.878, 5.141, 11.617], [11.006, 10.347, 11.242], [2.444, 1.497, 4.78], [11.228, 6.843, 1.379], [8.078, 0.899, 4.541], [5.186, 3.343, 3.009], [1.493, 1.491, 11.621], [8.668, 4.839, 3.768], [2.073, 3.771, 7.937], [7.76, 9.386, 9.897], [2.983, 8.912, 5.007], [7.628, 4.881, 11.733]], "O": [[3.248, 7.405, 11.795], [9.462, 6.301, 11.777], [9.305, 0.431, 2.524], [7.369, 6.428, 9.855], [1.04, 10.999, 1.041], [1.617, 5.758, 1.887], [3.019, 10.072, 11.282], [8.794, 4.0, 7.734], [4.842, 10.021, 3.746], [8.727, 10.631, 0.194], [6.144, 2.66, 0.904], [3.1, 0.596, 9.76], [0.853, 3.23, 5.712], [10.868, 4.839, 2.71], [8.377, 9.837, 4.386], [0.62, 7.847, 3.614], [9.023, 3.311, 1.539], [3.12, 7.759, 7.282], [5.385, 8.434, 10.167], [9.992, 8.531, 10.264], [4.298, 1.072, 3.368], [10.003, 2.672, 4.676], [6.058, 5.397, 7.071], [8.03, 7.321, 3.408], [7.343, 2.952, 10.123], [2.825, 3.77, 3.641], [5.175, 7.63, 5.538], [8.688, 9.493, 7.412], [10.289, 7.353, 5.517], [6.709, 2.697, 7.4], [0.805, 6.061, 7.149], [10.522, 0.926, 0.207], [11.744, 5.941, 10.586], [7.289, 3.19, 4.825], [9.81, 3.716, 10.377], [0.105, 0.632, 5.075], [4.114, 2.688, 6.058], [4.386, 5.273, 1.721], [11.442, 4.086, 8.439], [8.351, 5.513, 5.88], [4.22, 3.216, 8.676], [0.847, 8.903, 6.189], [0.466, 0.04, 9.719], [10.057, 8.832, 2.199], [6.17, 0.356, 5.878], [0.006, 3.589, 0.386], [9.243, 0.35, 6.58], [1.97, 10.853, 3.76], [2.608, 5.875, 9.171], [5.151, 4.457, 10.928], [1.258, 1.379, 2.501], [3.103, 6.561, 4.205], [0.738, 8.477, 0.17], [6.897, 5.055, 2.277], [3.884, 10.693, 6.501], [9.975, 6.526, 8.453], [5.553, 5.212, 4.437], [5.821, 10.869, 11.012], [6.061, 10.76, 8.36], [6.451, 7.027, 0.597], [9.38, 11.228, 9.328], [6.707, 0.06, 2.628], [6.616, 8.021, 7.958], [3.456, 2.659, 0.301], [1.761, 1.29, 7.419], [1.38, 3.368, 10.153]], "Te": [[11.326, 8.761, 4.855], [0.466, 11.491, 2.805], [2.463, 8.854, 0.819], [8.251, 9.074, 2.667], [4.931, 11.352, 2.443], [10.84, 3.076, 1.945], [10.001, 10.793, 7.618], [4.558, 5.886, 5.843], [5.138, 2.576, 11.116], [1.679, 7.289, 8.348], [5.751, 10.452, 6.495], [8.697, 0.659, 0.774], [5.675, 6.572, 2.207], [4.548, 10.169, 9.896], [1.734, 5.327, 3.718], [1.928, 11.599, 8.537], [11.165, 2.073, 6.022], [10.61, 5.311, 7.211], [5.754, 6.744, 9.015], [5.014, 1.928, 7.546], [8.861, 2.658, 9.12]]}}, "run_times": ["melt and quench on the learned potential PET-MAD-S 1.6 (with VASP's single points, to correct its pressure), 6 runs (98 to 103 atoms): 3,848 to 8,140 s each on 4 vCPUs (AMD EPYC, Intel Xeon).", "r²SCAN+rVV10 relaxation in VASP, 6 runs (98 to 103 atoms): 881 to 2,777 s each on 16 vCPUs (AMD EPYC).", "r²SCAN response to a field in VASP, 4 runs (98 to 103 atoms): 1,598 to 5,006 s each on 16 vCPUs (AMD EPYC, Intel Xeon).", "r²SCAN+rVV10 force constants in VASP, 4 runs (98 to 103 atoms): 1,165 to 1,629 s each on 16 vCPUs (AMD EPYC).", "r²SCAN+rVV10 elastic constants in VASP, 6 runs (98 to 103 atoms): 1,545 to 3,472 s each on 16 vCPUs (AMD EPYC).", "HSE06 levels in VASP, 4 runs (98 to 103 atoms): 267 to 564 s each on 16 vCPUs (AMD EPYC).", "r²SCAN optical spectrum in VASP, 4 runs (98 to 103 atoms): 639 to 1,551 s each on 16 vCPUs (AMD EPYC, Intel Xeon)."]}